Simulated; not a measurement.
{"formula": "KPaPd2Sb2", "space_group": "P-3m1", "property": "refractive index and optical absorption", "method": {"name": "r²SCAN with spin–orbit coupling, by independent particles, with the shift that would give HSE06's gap without the coupling, and without excitons, local fields or phonons", "program": "dft", "known_error": "In our tests it missed 15 measured gaps of compounds of Tl, Pb or Bi by 0.4 eV on average, mostly too low, and eight refractive indices were 4% too high."}, "notes": ["Each transition is smeared by 0.1 eV, which limits how well an onset is placed.", "The remaining notes are on the crystal's structure and ground state.", "Few compounds of Pa have been made, so a missing competing phase is likelier than usual.", "The ground state's two gaps alone don't show whether spin–orbit coupling has inverted the bands.", "Without spin–orbit coupling, a narrow gap in r²SCAN+rVV10 of a compound of Sb, Te, Hg or Tl can be too wide as well as too narrow."], "caution": "Some of these results are doubtful; see the notes after them.", "values": {"refractive_index_at_long_wavelengths": 4.44, "electronic_permittivity": 19.7, "refractive_index_at_589_nm": 3.14, "refractive_index_at_589_nm_by_polarisation": {"across c": 3.3, "along c": 2.84}, "birefringence_at_long_wavelengths": 1.302, "birefringence_at_589_nm": 0.459, "abbe_number": null, "onset_of_direct_absorption_at_1_per_μm_eV": 0.73, "onset_above_band_gap_eV": 0.15, "onset_of_direct_absorption_at_10_per_μm_eV": 0.92, "direct_absorption_at_589_nm_per_μm": 39, "efficiency_of_an_ideal_solar_cell_0.5_μm_thick_by_direct_absorption_percent": 17.0}, "structure": {"cell": {"a": 4.534, "c": 8.797}, "sites": [["K", "1a", 0, 0, 0], ["Pa", "1b", 0, 0, 0.5], ["Pd", "2d", "1/3", "2/3", 0.3229], ["Sb", "2d", "1/3", "2/3", 0.7221]], "relaxed_in": "r²SCAN+rVV10", "starting_structure": "a calculated one from the Alexandria database"}, "ground_state": {"method": "r²SCAN+rVV10", "program": "dft", "energy_above_hull_meV_per_atom": 14, "magnetic_order": "none"}, "notes_on_the_results": {"notes": ["Every transition is moved up by 0.48 eV, which without the coupling would make the least direct gap 0.60 eV, as in HSE06. The coupling widens r²SCAN's least direct gap by 0.12 eV, to 0.25 eV, which the shift makes 0.73 eV. It widens r²SCAN's band gap by 0.11 eV, and the same change turns the 0.47 eV in HSE06 into 0.58 eV.", "Some polarisation reaches 1 per μm at 0.73 eV, and at 0.90 eV all of them do, a spread of 0.17 eV. By axis, it is first reached at 0.73 eV across c and 0.90 eV along c.", "Up to 8 eV, the mean ε₂, smoothed by 0.1 eV, has peaks of 17 at 1.2 eV, 13 at 2.6 eV and 12 at 4.4 eV.", "Light of 589 nm lies above the direct gap, so the index there is the real part of a complex one, which we haven't tested and which can change fast with the wavelength. The mean index doesn't rise from 656 nm to 486, where it is 3.56 and 3.33, so it has no Abbe number.", "Sunlight (AM1.5G) offers 63.2 mA/cm² above the band gap of 0.58 eV, of which a film 500 nm thick on a mirror, with no reflection at its front, absorbs 59.2 by direct transitions. With only the radiative loss of a perfect absorber with that gap, a film's efficiency would be 17.0%. That is as uncertain as the absorption near the edge.", "Without the coupling, by the same functional and shift, absorption would reach 1 per μm at 0.60 eV, which is 0.13 eV above its band gap of 0.47 eV; the spread between polarisations would be 0.34 eV; at 589 nm the absorption would be 32 per μm and the index 3.36; a film's efficiency would be 12.0%.", "The shift exceeds the unshifted direct gap with the coupling, so the strength of the absorption near the edge is uncertain. r²SCAN misplaces the f levels of Pa, so the transitions from or to them are unreliable.", "HSE06's own gap with the coupling is 0.36 eV, where this spectrum takes 0.58."]}, "run_times": {"this_property": ["r²SCAN single point, 3 runs (6 atoms): from 6 s (75 k-points) to 24 s (726 k-points) on 4 vCPUs (Intel Xeon), summing to 45 s.", "r²SCAN single point with band energies (6 atoms, 375 k-points, bands at 208 k-points): 19 s on 16 vCPUs (Intel Xeon).", "r²SCAN single point with band energies, 2 runs (6 atoms, 375 k-points): 17 s (bands at 9 k-points) and 18 s (bands at 17 k-points) on 4 vCPUs (Intel Xeon).", "HSE06 single point with band energies, 2 runs (6 atoms, 108 k-points): 87 s (bands at 5 k-points) and 1.7 min (bands at 4 k-points) on 16 vCPUs (Intel Xeon).", "r²SCAN+SOC single point with band energies (6 atoms, 243 k-points, with a search for the band edges over many further k-points): 15 s on 16 vCPUs (Intel Xeon).", "r²SCAN+SOC ground state and band symmetries (6 atoms, 144 k-points): 49 s on 16 vCPUs (Intel Xeon).", "r²SCAN+SOC single point with independent-particle optics (6 atoms, 196 k-points, 12,544-point k-mesh for the optics, 102 empty bands): 26 min on 32 vCPUs (Intel Xeon).", "r²SCAN single point with independent-particle optics (6 atoms, 196 k-points, 12,544-point k-mesh for the optics, 95 bands): 76 s on 16 vCPUs (Intel Xeon).", "r²SCAN single point with independent-particle optics (6 atoms, 450 k-points, 95 bands, k·p interpolation between the k-points): 74 s on 4 vCPUs (Intel Xeon).", "Together these used 16 vCPU-hours."]}}